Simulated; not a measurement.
{"property": "capture of carriers at a defect's level", "host": "α-Al₂O₃", "formula": "Al2O3", "space_group": "R-3c", "defect": "C on a site of Al next to Ca on a site of Al", "symbol": "C_Al–Ca_Al", "level": "(-1/-2)", "method": "Every value is calculated by DFT, and not measured, in our plane-wave PAW DFT code. Each is under its method's name: the screened hybrid HSE06; DD-r²SCAN, which is r²SCAN with a share of 1/ε∞ = 0.322 of unscreened exact exchange; the middle-range hybrid HISS; or plain r²SCAN, whose gap is too narrow. The cell has 190 sites, on r²SCAN's lattice, with one mean-value k-point and smooth cutoffs centred on 510 eV (HSE06 and HISS) and 540 eV (DD-r²SCAN and r²SCAN). Each charge's start came from a search of many sites, shapes and spins in r²SCAN and HSE06, on an earlier build. HSE06 relaxed those starts. To find two states that a downhill path joins, one charge's structure is then given the other charge and relaxed. Each method relaxed both states at those spins, and followed each along the line through the minima, with closed shells kept unpolarised. Lower electronic states were searched for at both minima's structures, and not at the other points. The points take a looser SCF tolerance than the default, which moved a test's energy by under 0.2 meV. Where the carrier leaves its orbital on the defect, the difference of the two curves is extended as a straight line. Levels have Kumagai and Oba's correction (Phys. Rev. B 89, 195205), and count from that method's own band edges. The ions beyond the cell are added, as a second vibration that a point charge displaces, to the relaxation energies, Huang–Rhys factors, light, barriers and cross-sections. Cross-sections follow Alkauskas, Yan and Van de Walle (Phys. Rev. B 90, 075202), on each method's anharmonic curves. All take HSE06's electron–phonon coupling with the bands within 26 meV of the edge, uncorrected for the cell's charge, and a point charge's Sommerfeld factor at HSE06's harmonic mean mass. That analysis is by our own code. There is no spin–orbit coupling, dispersion term, vibrational entropy or narrowing of the gap by vibrations.", "lab_check": {"result": "This kind missed most of the marks that were set before it was compared with measurements. Only its levels passed. The figures are HSE06's, mostly for Si, Ge and GaN, and no gate oxide or silicon nitride was checked.", "levels": "Passed in HSE06 and DD-r²SCAN, and missed in the other two. 55 of 57 were found, and missed by 0.13 eV on average (10% of the gap), and by up to 0.67. DD-r²SCAN's missed by 0.13, HISS's by 0.18 and r²SCAN's by 0.28. Differences within a host missed by 0.14 eV, which is 90% of their mean size, though those over 0.2 eV had the right sign in 93% of pairs. The only three in oxides (Ga₂O₃ and ZnO) were all about 0.4 eV too shallow (34 to 71% of their depth). HSE06's gaps of GaN and AlN are 8% too narrow, and the other hybrids' 5 to 16% too wide. Oxides' gaps may be further off.", "relaxation_energies": "Missed. 20 were too large by 0.17 eV on average (53% of the measured mean), as an offset and not a factor, and the other hybrids' were larger still. In GaN about 0.07 eV of that comes from how the measured ones are defined. Changes within a host were good to 28%, and those over 0.1 eV had the right sign in 96% of pairs. Ten phonon energies were 37% too low, largely as they leave out the ions beyond the cell.", "light": "Missed. All 16 energies were too low, by 0.45 eV on average (17%; DD-r²SCAN's missed by 12% and HISS's by 11%) and by up to 1.3 in ZnO, though changes over 0.2 eV within a host all had the right sign. Ten widths in GaN were within 11% on average, but their order was unreliable.", "cross_sections": "Missed badly. 30 of 44 got a value. The 16 that release under three times their relaxation energy were off by a median factor of 10, and by up to 10⁵. The other 14 were off by a median factor of about 6,000, and by up to 10¹⁰ or more, nearly all too low, as were all 7 at attractive centres.", "barriers": "Missed. The cross-sections' own had a value for only 11, which missed by 0.02 eV on average, or as much as their size. Of the 16 classical barriers on the curves, 8 were under 0.1 eV, and the rest were 0.12 to 2.3 eV. So a high barrier or a small cross-section here doesn't show that the real capture is slow."}, "known_error": "A random sample, of 69 levels of 25 defects, was repeated in HSE06 in a cell about twice as large, at one k-point. In gaps over 2 eV the levels moved by 0.3% of the gap on average, the relaxation energies by 1.5% of their mean and the barriers by 5% of theirs. In narrower gaps those were 1.3%, 7% and 27%, the last mostly in a few cases. Cross-sections typically moved under twofold, but at worst by over 10⁵ (in Ge). By the later, fuller set of those repeats, about one in nine distances between the minima, and one in seven Huang–Rhys factors, moved by 10% or more. Searching 26 crossings in all coordinates changed their barriers by about 20% of their mean, and lowered 5 by over 0.1 eV. In a small cell, VASP's HSE06 repeated 172 sums of the two relaxation energies to 0.3% of their mean in the wider gaps, and to 0.5% in the narrower. In one more it ended in another electronic state, and was 55% higher. A barrier that rests on an extended curve is rough. Searching 61 defects again, with three times the random moves, found a lower state at 7 of their 183 stable charges (4%).", "definitions": "Q is the mass-weighted distance along the straight line from the higher charge's minimum (x = 0) to the lower's (x = 1). A charge's relaxation energy is its energy at the other's structure above its own minimum. Its phonon energy is from the cell's curvature along Q about that minimum, and its Huang–Rhys factor counts the phonons in its relaxation. A barrier on the curves is the least classical energy at which the two states meet, with the carrier at its band's edge. Tunnelling or a crossing off the line can make a real activation energy far lower, and a repulsive centre's field adds to it. Marcus's is (released − λ)²/4λ, for the mean relaxation energy λ, where the two are within twofold. A capture is inverted if it releases more than the final charge's relaxation energy. Light's energies are vertical ones, between the level and that band's edge. They're given where they lie in the gap and both charges keep the carrier on the defect, and don't show that it glows. A width is at half height, for a Gaussian. It takes one vibration along the line for all those in the cell, and so is narrower than they would give wherever soft and stiff ones both take part. A cross-section is for direct capture by many phonons alone, into one final structure, and is the coefficient over √(3kT/m), with the density-of-states mass. It leaves out capture through excited or hydrogen-like states, other vibrations, Auger capture and light, so a real one can be far larger. The carrier is taken to be in its band, though many oxides trap holes by themselves. A host's atom between the sites, with an empty site beside it, has sometimes just swung aside by about 1 Å, with its bonds whole. A small v is a vacancy.", "notes_with_values_in_HSE06_unless_they_name_another_method": ["Some of these results are doubtful; see the notes after them."], "band_gap_eV": {"HSE06": 8.11, "DD-r²SCAN": 10.15, "HISS": 9.45, "r²SCAN": 7.15}, "level_above_valence_band_eV": {"HSE06": 5.32, "DD-r²SCAN": 6.43, "HISS": 6.06, "r²SCAN": 4.46}, "distance_between_the_minima_u½Å": {"HSE06": 3.88, "DD-r²SCAN": 4.07, "HISS": 4.05, "r²SCAN": 3.74}, "longest_move_of_an_atom_Å": {"HSE06": 0.51, "DD-r²SCAN": 0.55, "HISS": 0.54, "r²SCAN": 0.48}, "part_of_each_relaxation_energy_from_ions_beyond_the_cell_eV": 0.39, "states": [{"charge": -1, "net_spin_μB": 1, "structure_in_HSE06": "One Ca lies 0.30 Å from a 6-fold site of Al, with 6 O at 2.06 to 2.32 Å and 1 C at 2.88 Å. One C lies between the sites, with 3 O at 1.34 to 1.40 Å and 1 Ca at 2.88 Å. A 6-fold site of Al is empty, 3.06 Å from the Ca and 1.10 Å from the C. Those two atoms are 2.88 Å apart.", "relaxation_energy_eV": {"HSE06": 3.16, "DD-r²SCAN": 3.34, "HISS": 3.49, "r²SCAN": 2.87}, "phonon_energy_meV": {"HSE06": 84, "DD-r²SCAN": 88, "HISS": 89, "r²SCAN": 79}, "Huang_Rhys_factor": {"HSE06": 36.0, "DD-r²SCAN": 37.0, "HISS": 38.0, "r²SCAN": 35.0}}, {"charge": -2, "net_spin_μB": 0, "structure_in_HSE06": "One Ca lies 0.33 Å from a 6-fold site of Al, with 6 O at 2.06 to 2.35 Å and 1 C at 2.80 Å. One C lies between the sites, with 2 O at 1.30 to 1.37 Å, 1 Al at 2.24 Å and 1 Ca at 2.80 Å. A 6-fold site of Al is empty, 2.99 Å from the Ca and 1.48 Å from the C. Those two atoms are 2.80 Å apart.", "relaxation_energy_eV": {"HSE06": 2.77, "DD-r²SCAN": 3.07, "HISS": 2.95, "r²SCAN": 2.83}, "phonon_energy_meV": {"HSE06": 49, "DD-r²SCAN": 50, "HISS": 50, "r²SCAN": 49}, "Huang_Rhys_factor": {"HSE06": 52.0, "DD-r²SCAN": 57.0, "HISS": 54.0, "r²SCAN": 53.0}}], "electron_capture": {"reaction": "C_Al–Ca_Al(-1) + e⁻ → C_Al–Ca_Al(-2)", "centre": "repulsive", "energy_released_eV": {"HSE06": 2.8, "DD-r²SCAN": 3.72, "HISS": 3.39, "r²SCAN": 2.69}, "barrier_on_the_curves_eV": {"HSE06": 0.0, "HISS": 0.06, "r²SCAN": 0.0}, "Marcus's_barrier_eV": {"HSE06": 0.0, "DD-r²SCAN": 0.02, "HISS": 0.0, "r²SCAN": 0.0}, "emitted_light_eV": {"DD-r²SCAN": 0.65, "HISS": 0.44}, "absorbed_light_that_frees_the_carrier_eV": {"HSE06": 5.96, "DD-r²SCAN": 7.06, "HISS": 6.88, "r²SCAN": 5.56}, "direct_multiphonon_cross_section_at_300_K_cm²": {"HSE06": 4.7e-16, "DD-r²SCAN": 5.7e-17, "HISS": 1.7e-16, "r²SCAN": 4.2e-16}, "its_range_among_the_hybrids_in_decades": 0.9, "in_HSE06": {"coupling_eV_per_u½Å": 0.052, "coupling_taken_at": "C_Al–Ca_Al(-2)", "Sommerfeld_factor_at_300_K": 0.011, "coefficient_at_300_K_cm³_per_s": 8.9e-09, "cross_section_cm²": {"150 K": 1.3e-16, "450 K": 7.9e-16}, "its_activation_energy_near_300_K_eV": 0.04}}, "hole_capture": {"reaction": "C_Al–Ca_Al(-2) + h⁺ → C_Al–Ca_Al(-1)", "centre": "attractive", "energy_released_eV": {"HSE06": 5.32, "DD-r²SCAN": 6.43, "HISS": 6.06, "r²SCAN": 4.46}, "barrier_on_the_curves_eV": {"DD-r²SCAN": "over 2.5"}, "Marcus's_barrier_eV": {"HSE06": 0.47, "DD-r²SCAN": 0.81, "HISS": 0.62, "r²SCAN": 0.23}, "emitted_light_eV": {"HSE06": 2.16, "DD-r²SCAN": 3.09, "HISS": 2.56, "r²SCAN": 1.59}, "its_width_at_0_K_eV": {"HSE06": 0.69, "DD-r²SCAN": 0.7, "HISS": 0.71, "r²SCAN": 0.67}, "absorbed_light_that_frees_the_carrier_eV": {"HSE06": 8.08, "DD-r²SCAN": 9.5, "HISS": 9.0}, "doubts_on_the_cross_section": "With the coupling at C_Al–Ca_Al(-2) instead, HSE06 gives 1.7e-22 cm². An attractive centre often captures much faster through its hydrogen-like states.", "direct_multiphonon_cross_section_at_300_K_cm²": {"HSE06": 6.3e-20, "DD-r²SCAN": "under 1e-24", "HISS": 2.5e-22, "r²SCAN": 4.6e-17}, "in_HSE06": {"coupling_eV_per_u½Å": 0.056, "coupling_taken_at": "C_Al–Ca_Al(-1)", "Sommerfeld_factor_at_300_K": 31.0, "coefficient_at_300_K_cm³_per_s": 5e-13, "cross_section_cm²": {"150 K": 4.7e-20, "450 K": 1.8e-19}, "its_activation_energy_near_300_K_eV": 0.04}}, "agreement_between_methods": {"the_level_lies": {"in the gap's upper half": "HSE06, DD-r²SCAN, HISS and r²SCAN"}, "the_lower_barrier_on_the_curves_is": {"the electron's": "HSE06, DD-r²SCAN, HISS and r²SCAN"}, "the_electron's_capture_is": {"inverted": "HSE06, DD-r²SCAN and HISS", "not inverted": "r²SCAN"}, "the_hole's_capture_is": {"inverted": "HSE06, DD-r²SCAN, HISS and r²SCAN"}, "range_of_λ_among_the_hybrids_as_percent_of_its_mean": 8}, "atoms_in_HSE06": {"orbital_that_takes_the_carrier": "By Löwdin's projections at x = 0.4 and one k-point, which can make like atoms differ, it has 57% on C1 (mostly p), 8% on O2 (mostly p), 7% on O1 (mostly p) and 6% on O3 (mostly p), and 1% on the half of the atoms that is furthest from the defect.", "bonds_and_near_distances_that_change_most_Å_from_-1_to_-2": ["O2–C1 1.387 → 2.284", "Al1–C1 2.791 → 2.236", "O2–Al2 2.297 → 1.875", "O2–Al3 2.231 → 1.875", "Al1–O14 1.972 → 2.158", "O13–Al1 1.966 → 2.135"], "columns": "atom | place at x = 0, in Å from the defect's middle | move to x = 1, in Å | moments at x = 0 and 1, in μB | Bader charges likewise", "nearest_atoms": ["Ca1 | 0.02 1.87 -0.56 | -0.05 -0.07 0.03 | 0.01 0.00 | 1.54 1.55", "C1 | 0.01 -1.00 -0.26 | 0.36 0.03 -0.33 | 0.52 0.00 | 1.67 1.10", "O1 | 0.83 0.01 0.02 | 0.17 -0.01 -0.03 | 0.10 0.00 | -1.42 -1.47", "O2 | -1.36 -0.89 -0.07 | -0.48 0.16 0.00 | 0.10 0.00 | -1.41 -1.64", "O3 | 0.61 -2.25 -0.08 | 0.14 0.05 -0.06 | 0.08 0.00 | -1.46 -1.49", "O4 | 0.83 3.66 0.03 | -0.01 -0.04 -0.01 | 0.00 0.00 | -1.68 -1.68", "O5 | -1.96 1.71 0.05 | -0.06 0.05 -0.02 | 0.00 0.00 | -1.68 -1.68", "O6 | -0.82 0.49 2.25 | 0.02 0.00 -0.04 | 0.00 0.00 | -1.71 -1.71", "O7 | -0.80 -2.21 2.28 | 0.00 0.01 -0.02 | 0.00 0.00 | -1.71 -1.71", "O8 | 1.53 -0.88 2.31 | 0.02 0.00 0.00 | 0.00 0.00 | -1.71 -1.71", "O9 | 1.51 1.81 -2.28 | 0.00 0.00 0.03 | 0.00 0.00 | -1.69 -1.69", "O10 | -0.76 3.22 -2.26 | 0.00 0.00 0.00 | 0.00 0.00 | -1.69 -1.69", "O11 | -0.84 0.57 -2.28 | -0.07 0.07 -0.02 | 0.01 0.00 | -1.69 -1.69", "O12 | 1.66 -1.00 -2.23 | 0.15 0.02 -0.04 | 0.02 0.00 | -1.73 -1.70", "Al1 | -0.04 -0.87 -3.05 | 0.00 0.02 0.26 | 0.03 0.00 | 2.58 2.58", "Al2 | -2.38 0.54 1.42 | 0.03 -0.09 -0.10 | 0.01 0.00 | 2.58 2.59", "Al3 | -2.43 0.55 -1.39 | -0.06 -0.05 0.06 | 0.01 0.00 | 2.58 2.58", "O13 | 0.70 -2.14 -4.36 | -0.01 0.00 0.03 | 0.00 0.00 | -1.73 -1.72", "O14 | -1.50 -0.90 -4.38 | -0.01 0.01 0.01 | 0.00 0.00 | -1.73 -1.72"]}, "curves_in_HSE06": {"columns": "x | Q in u½Å | the cell's energy in eV above its own minimum, of C_Al–Ca_Al(-1) | of C_Al–Ca_Al(-2). Brackets mark a point that the curve leaves out, as one charge's electrons are changing their state there or before it, and a dash one that wasn't obtained.", "points": ["-0.34 | -1.32 | 2.666 | (6.487)", "-0.27 | -1.05 | 1.447 | 5.033", "-0.19 | -0.75 | 0.617 | 3.872", "-0.15 | -0.59 | 0.350 | 3.419", "0.00 | 0.00 | 0.000 | 2.371", "0.20 | 0.78 | 0.302 | 1.730", "0.40 | 1.55 | 0.846 | 1.198", "0.60 | 2.33 | 1.422 | 0.608", "0.80 | 3.11 | 2.044 | 0.164", "1.00 | 3.88 | 2.766 | 0.000", "1.19 | 4.61 | 3.574 | 0.160", "1.36 | 5.29 | 4.468 | 0.616", "1.54 | 5.96 | (5.556) | 1.417", "1.71 | 6.65 | – | 2.616"]}, "host_crystal": {"primitive_cell_Å": ["-4.7596 0.0000 0.0000", "2.3798 -4.1219 0.0000", "-2.3798 1.3740 4.3321"], "supercell_matrix": [[-2, -3, -1], [0, 2, -1], [3, 0, -1]], "nearest_image_Å": 12.7, "means_over_directions_in_r²SCAN": {"optical_permittivity": 3.1, "static_permittivity": 10.1, "mean_longitudinal_optical_phonon_meV": 108}, "masses_of_one_band_and_valley_in_HSE06": {"electron": {"density_of_states": 0.38, "harmonic_mean": 0.38}, "hole": {"density_of_states": 2.1, "harmonic_mean": 0.9}}}, "notes_on_the_results": {"notes_with_values_in_HSE06_unless_they_name_another_method": ["This C_Al–Ca_Al(-1) lies 0.07 eV above the lowest that was found at that charge, and so is metastable. The level between the two charges' lowest states is at 5.39 eV from the valence band's edge.", "In C_Al–Ca_Al(-1), C has left its site.", "In C_Al–Ca_Al(-2), C has left its site.", "In DD-r²SCAN the bound on the hole's barrier holds only on this straight line. Two parabolas with the mean relaxation energy would cross at under half that height, so a bent path may be far lower."]}, "run_times": ["HSE06 relaxation and search for lower electronic states in our DFT code, 4 runs (190 atoms): 21 to 34 s each on one H100.", "HSE06 in our DFT code: both charges' relaxations, the points of both curves, and the searches for lower electronic states (190 atoms): 172 s on one H100.", "HSE06 relaxation of the perfect supercell, and band edges in the primitive cell, in our DFT code (190 atoms): 22 s on one H200.", "HSE06 electron–phonon couplings with the band edges in our DFT code (190 atoms): 102 s on one H100.", "DD-r²SCAN in our DFT code: both charges' relaxations, the points of both curves, and the searches for lower electronic states (190 atoms): 204 s on one H100.", "DD-r²SCAN relaxation of the perfect supercell, and band edges in the primitive cell, in our DFT code (190 atoms): 14 s on one H200.", "HISS in our DFT code: both charges' relaxations, the points of both curves, and the searches for lower electronic states (190 atoms): 305 s on one H100.", "HISS relaxation of the perfect supercell, and band edges in the primitive cell, in our DFT code (190 atoms): 28 s on one H200.", "r²SCAN in our DFT code: both charges' relaxations, the points of both curves, and the searches for lower electronic states (190 atoms): 871 s on 32 vCPUs (AMD EPYC 9755).", "r²SCAN relaxation of the perfect supercell, and band edges in the primitive cell, in our DFT code (190 atoms): 12 s on 32 vCPUs (AMD EPYC)."]}